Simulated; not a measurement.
{"formula": "Ca2Pt6B", "space_group": "Fm-3m", "property": "Bader charges", "method": {"name": "r²SCAN, with Bader's analysis of the density", "program": "our DFT code", "known_error": "In our tests on over 100 crystals, our DFT code's and VASP's mean charges of an element differed by 0.01 e in the median, and by about 0.3 e at most, in perchlorates, where our DFT code's match a calculation with all the electrons."}, "notes": ["A Bader charge is not an oxidation state: in a salt it's usually smaller, and in an alloy it also counts how the atoms share the space.", "Our own script averages the atoms' charges, and gives any maximum of the density on a bond between two like atoms of a non-metal or metalloid to those atoms.", "Electrons between the atoms, as in an electride, count as an atom's unless the density has a maximum there.", "The values leave out spin–orbit coupling."], "values": {"mean_charges_e": {"Ca": 1.37, "Pt": -0.52, "B": 0.4}, "mean_basin_volumes_Å3": {"Ca": 10.9, "Pt": 19.3, "B": 5.5}}, "structure": {"cell": {"a": 8.307}, "sites": [["Ca", "8c", 0.25, 0.25, 0.25], ["Pt", "24e", 0.2573, 0, 0], ["B", "4a", 0, 0, 0]], "relaxed_in": "r²SCAN", "starting_structure": "a calculated one from the Alexandria database"}, "ground_state": {"method": "r²SCAN", "program": "our DFT code", "energy_above_hull_meV_per_atom": 22, "magnetic_order": "none"}, "run_times": {"this_property": ["Our DFT code, r²SCAN single point with Bader charges (9 atoms, 9×9×9 k-mesh): 21 s on 4 vCPUs (AMD EPYC)."]}}